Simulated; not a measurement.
{"material": "amorphous B₄₄H₂₈Si₂₈ at 1.985 g/cm³", "family": "covalent amorphous films", "design": {"base": "B", "second": "Si", "second_percent": 28, "third": "H", "third_percent": 28, "fourth": null, "fourth_percent": 0, "packing": 92}, "nominal_atomic_percent": {"B": 44.0, "H": 28.0, "Si": 28.0}, "method": "One cell of this glass, which learned potentials quenched from the melt and DFT then relaxed. One cell's values scatter about the glass's. Springs hindered gas molecules from forming while it was hot, and where there is Si they also hinder any O from bonding to C or H. The density is an input. So fast a quench leaves far more dangling bonds than a real film has, and the composition may really crystallise or unmix. VASP then calculated the cells in r²SCAN+rVV10 at one k-point, without spin. A cell counts as relaxed if no force is over 0.15 eV/Å. A learned potential proposes how the ions follow a strain or a field, and directions in which it slides are pinned. That can leave one cell's modulus a fifth too high. The moduli are Voigt's averages, an upper bound. Neighbours are counted within 0.4 Å of the sum of their covalent radii but not across four-membered rings, and their means are over the atoms other than hydrogen. The mean bond length averages each kind of bond's median, and leaves out bonds to hydrogen. The formation energy is from the elements' crystals and molecules, whose runs had their own cutoff and k-meshes, with no correction. The electrons' responses are plain r²SCAN's. The spectrum is of independent electrons on a finer mesh, with the empty bands raised by HSE06's shift. The index is at 633 nm, from ε∞ in a finite field, with that spectrum's dispersion. A defect's absorption can pull a cell's index below √ε∞.", "check_against_measurements": {"summary": "Against measurements on deposited films, at their measured densities, this method's mean error, and its root-mean-square error in a change, were: Young's modulus 15% high and 31% (9 cases, and 4 with no value); index 31% high and 76% (10 cases, and 7 with no value); dielectric constant κ 4% low and 23% (13 cases, and 1 with no value). Over amorphous materials of all sorts, they were 1% high and 2% for 50 bond lengths, and 1% high and 13% for 53 coordination numbers. The index did no better than predicting no change. No formation energy or thermal conductivity was compared.", "properties": {"Young's modulus": {"bar": "missed, with an error in a change of 31%, against a bar of 22% and 143% for predicting no change", "least_change_taken_as_resolved": "37%"}, "dielectric constant κ": {"bar": "missed, with an error in a change of 23%, against a bar of 15% and 40% for predicting no change", "least_change_taken_as_resolved": "27%"}, "mean bond length": {"bar": "missed, with an error in a change of 2.7% among films, against a bar of 2% and 22% for predicting no change", "least_change_taken_as_resolved": "4%"}, "mean coordination number": {"bar": "missed, with an error in a change of 13% (15% among films), against a bar of 10% and 69% for predicting no change", "least_change_taken_as_resolved": "17%"}}, "failed": {"refractive index": "an error in a change of 76%, against a bar of 3.5% and 18% for predicting no change"}}, "atoms_in_the_cell": {"B": 55, "H": 35, "Si": 35}, "density_g_per_cm3": 1.985, "youngs_modulus_gpa": 101.06, "mean_coordination": 5.244, "mean_bond_length_angstrom": 1.951, "formation_energy_ev_per_atom": 0.119, "pressure_gpa": 1.215, "refractive_index": 3.297, "bulk_modulus_gpa": 69.556, "shear_modulus_gpa": 40.172, "electronic_dielectric_constant": 10.555, "hse06_gap_between_levels_at_gamma_ev": 0.852, "failures": [], "structure_from_the_learned_potential": {"cubic_cell_side_angstrom": 11.05, "positions_angstrom": {"B": [[8.028, 7.657, 9.007], [3.276, 5.498, 9.027], [0.794, 9.474, 8.385], [10.274, 9.266, 7.609], [3.126, 2.259, 10.113], [4.597, 4.297, 8.863], [10.73, 3.262, 1.942], [8.292, 1.454, 0.99], [5.862, 9.032, 7.524], [7.272, 9.397, 0.662], [8.534, 2.828, 3.737], [2.018, 8.488, 7.625], [5.709, 10.528, 8.443], [8.234, 3.286, 0.308], [3.938, 2.643, 8.632], [7.469, 8.298, 7.425], [1.819, 3.344, 10.256], [10.749, 8.451, 5.955], [7.211, 4.201, 1.549], [6.396, 0.352, 9.938], [3.228, 3.603, 0.206], [9.954, 3.7, 3.439], [7.342, 10.059, 7.518], [0.08, 9.898, 4.823], [1.369, 7.602, 6.259], [8.361, 4.585, 2.912], [10.018, 4.85, 2.135], [10.192, 10.252, 6.199], [4.153, 4.898, 10.46], [1.76, 4.505, 8.93], [8.731, 9.132, 8.325], [7.739, 11.045, 0.038], [6.941, 2.509, 1.417], [9.937, 4.059, 0.563], [9.6, 1.94, 2.586], [0.344, 7.925, 7.639], [1.225, 8.592, 4.857], [0.11, 10.799, 7.522], [1.862, 10.344, 7.072], [5.095, 10.193, 10.09], [3.14, 4.077, 7.891], [6.089, 10.588, 0.397], [8.615, 4.985, 1.097], [5.084, 8.752, 9.105], [6.329, 7.631, 8.533], [9.744, 2.349, 0.817], [0.589, 0.158, 5.906], [2.376, 4.971, 10.519], [1.759, 10.225, 5.096], [7.043, 3.275, 2.971], [7.763, 1.684, 2.693], [2.536, 8.944, 6.019], [4.578, 3.21, 10.203], [2.21, 2.796, 8.679], [2.915, 4.234, 6.218]], "H": [[3.236, 3.416, 1.382], [6.223, 5.032, 1.308], [1.756, 5.71, 0.167], [5.876, 6.551, 8.307], [6.085, 3.488, 3.626], [0.075, 7.991, 1.58], [10.21, 1.008, 3.014], [1.009, 7.763, 10.927], [7.799, 4.566, 5.508], [1.318, 8.059, 3.798], [0.576, 1.315, 5.607], [8.03, 5.525, 3.566], [0.742, 4.937, 8.493], [0.853, 3.058, 1.97], [2.705, 0.016, 7.531], [3.919, 10.758, 10.057], [8.659, 6.583, 9.006], [11.019, 6.98, 8.259], [2.451, 3.144, 5.902], [10.493, 4.477, 10.653], [5.602, 2.844, 10.593], [7.927, 3.337, 10.202], [8.413, 6.027, 0.563], [7.302, 0.722, 3.207], [9.921, 7.737, 5.487], [3.007, 1.173, 10.541], [6.174, 1.501, 9.805], [10.618, 10.054, 3.764], [5.883, 2.141, 1.091], [1.547, 2.058, 8.033], [10.642, 5.851, 2.318], [0.793, 2.993, 10.845], [8.548, 7.426, 2.316], [5.635, 0.165, 1.295], [0.918, 9.657, 9.553]], "Si": [[8.406, 2.146, 5.616], [8.331, 10.877, 5.925], [0.079, 1.526, 10.773], [5.234, 6.662, 5.06], [4.706, 1.028, 5.248], [3.828, 1.782, 3.276], [2.339, 11.007, 3.309], [6.281, 2.51, 6.349], [8.335, 0.078, 9.039], [10.38, 1.278, 8.548], [1.136, 10.981, 1.153], [6.468, 7.949, 10.566], [8.823, 5.662, 5.647], [10.777, 4.452, 5.182], [7.636, 9.46, 4.275], [6.288, 4.295, 7.876], [3.688, 7.327, 1.844], [9.93, 3.147, 7.122], [2.478, 7.89, 10.96], [8.514, 4.917, 7.806], [4.046, 9.565, 2.484], [8.867, 9.168, 10.457], [4.951, 4.523, 5.878], [3.287, 6.05, 3.701], [8.388, 8.898, 2.194], [4.543, 8.692, 5.961], [10.497, 9.273, 1.197], [3.171, 10.032, 0.396], [3.42, 3.803, 4.235], [3.356, 7.593, 8.872], [7.473, 7.501, 5.53], [1.744, 5.73, 5.513], [4.769, 1.104, 7.581], [5.233, 6.178, 0.521], [5.42, 10.041, 4.289]]}}, "structure_relaxed_by_dft": {"cubic_cell_side_angstrom": 11.05, "positions_angstrom": {"B": [[8.042, 7.669, 9.047], [3.31, 5.547, 8.969], [0.773, 9.448, 8.403], [10.278, 9.242, 7.6], [3.2, 2.287, 10.064], [4.667, 4.38, 8.775], [10.717, 3.347, 1.885], [8.287, 1.515, 0.986], [5.876, 9.028, 7.528], [7.362, 9.413, 0.666], [8.521, 2.858, 3.73], [2.008, 8.484, 7.654], [5.737, 10.552, 8.412], [8.201, 3.317, 0.302], [4.002, 2.656, 8.565], [7.485, 8.28, 7.439], [1.863, 3.364, 10.195], [10.75, 8.413, 5.953], [7.174, 4.229, 1.543], [6.455, 0.34, 9.927], [3.3, 3.647, 0.13], [9.906, 3.735, 3.406], [7.345, 10.065, 7.524], [0.085, 9.862, 4.827], [1.375, 7.574, 6.276], [8.314, 4.61, 2.896], [10.003, 4.901, 2.097], [10.177, 10.223, 6.189], [4.19, 4.958, 10.385], [1.822, 4.532, 8.847], [8.753, 9.136, 8.331], [7.76, 0.023, 0.059], [6.867, 2.503, 1.444], [9.93, 4.141, 0.544], [9.572, 1.989, 2.544], [0.335, 7.903, 7.65], [1.249, 8.567, 4.872], [0.115, 10.775, 7.52], [1.842, 10.331, 7.087], [5.149, 10.161, 10.075], [3.217, 4.1, 7.821], [6.116, 10.567, 0.392], [8.55, 5.002, 1.062], [5.078, 8.72, 9.091], [6.344, 7.627, 8.564], [9.731, 2.39, 0.783], [0.574, 0.125, 5.905], [2.422, 4.997, 10.44], [1.767, 10.216, 5.111], [6.98, 3.29, 2.966], [7.701, 1.72, 2.707], [2.535, 8.936, 6.056], [4.658, 3.261, 10.118], [2.283, 2.802, 8.624], [2.744, 4.075, 6.13]], "H": [[3.328, 3.498, 1.312], [6.15, 5.049, 1.346], [1.795, 5.721, 0.094], [5.918, 6.533, 8.331], [6.04, 3.5, 3.667], [0.218, 8.093, 1.709], [10.198, 1.063, 2.973], [0.976, 7.7, 10.912], [7.708, 4.531, 5.438], [1.393, 8.035, 3.812], [0.53, 1.286, 5.595], [7.975, 5.56, 3.537], [0.802, 4.943, 8.397], [0.85, 3.162, 1.908], [2.677, 11.045, 7.561], [3.923, 10.656, 10.097], [8.692, 6.526, 9.108], [11.031, 6.961, 8.299], [2.263, 2.97, 6.071], [10.501, 4.56, 10.635], [5.693, 2.93, 10.533], [7.874, 3.332, 10.192], [8.337, 6.048, 0.525], [7.247, 0.737, 3.207], [9.93, 7.692, 5.475], [3.111, 1.191, 10.485], [6.24, 1.489, 9.762], [10.646, 10.045, 3.752], [5.81, 2.127, 1.094], [1.615, 2.058, 7.982], [10.627, 5.904, 2.277], [0.811, 3.062, 10.769], [8.606, 7.439, 2.329], [5.666, 0.138, 1.301], [0.854, 9.615, 9.585]], "Si": [[8.368, 2.158, 5.605], [8.328, 10.882, 5.913], [0.044, 1.541, 10.743], [5.187, 6.554, 5.31], [4.39, 0.843, 5.2], [3.828, 1.756, 3.174], [2.36, 10.944, 3.315], [6.369, 2.642, 6.586], [8.382, 0.023, 9.069], [10.387, 1.256, 8.514], [1.115, 0.001, 1.176], [6.476, 8.028, 10.598], [8.726, 5.585, 5.727], [10.728, 4.471, 5.147], [7.597, 9.432, 4.299], [6.564, 4.256, 8.203], [3.625, 7.282, 1.878], [9.944, 3.159, 7.106], [2.437, 7.898, 10.962], [8.699, 5.033, 8.005], [4.027, 9.503, 2.441], [8.926, 9.104, 10.47], [4.745, 4.412, 6.183], [3.4, 5.96, 3.744], [8.435, 8.919, 2.24], [4.515, 8.654, 5.994], [10.525, 9.297, 1.272], [3.102, 10.054, 0.41], [3.258, 3.722, 4.158], [3.354, 7.608, 8.868], [7.455, 7.458, 5.564], [1.698, 5.704, 5.469], [4.83, 1.126, 7.482], [5.214, 6.235, 0.511], [5.369, 9.955, 4.254]]}}, "run_times": ["melt and quenches on learned NEPs in LAMMPS, and an anneal on PET-MAD-S 1.6, 6 runs (125 atoms): 3,812 to 6,957 s each on 4 vCPUs (AMD EPYC, Intel Xeon).", "r²SCAN+rVV10 relaxation in VASP, 6 runs (125 atoms): 470 to 969 s each on 16 vCPUs (AMD EPYC, Intel Xeon).", "r²SCAN response to a field in VASP, 4 runs (125 atoms): 702 to 1,292 s each on 16 vCPUs (AMD EPYC, Intel Xeon).", "r²SCAN+rVV10 force constants in VASP, with no result: 643 s on 16 vCPUs (AMD EPYC).", "r²SCAN+rVV10 elastic constants in VASP, 6 runs (125 atoms): 704 to 1,371 s each on 16 vCPUs (AMD EPYC, Intel Xeon).", "HSE06 levels in VASP, 4 runs (125 atoms): 54 to 74 s each on 16 vCPUs (AMD EPYC, Intel Xeon).", "r²SCAN optical spectrum in VASP, 4 runs (125 atoms): 214 to 409 s each on 16 vCPUs (AMD EPYC, Intel Xeon).", "r²SCAN+rVV10 force constants in VASP, 3 runs (125 atoms): 430 to 788 s each on 16 vCPUs (AMD EPYC, Intel Xeon)."]}